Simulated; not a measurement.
{"formula": "UO2", "space_group": "Fm-3m", "property": "the gap and the moments in a hybrid functional", "method": {"name": "a hybrid functional, starting from the crystal as relaxed in r²SCAN+U (U = 1 eV on uranium)", "program": "dft", "settings": {"hybrid": "B3LYP"}, "run_in": "B3LYP", "as_run": ["The DFT code calculated the crystal as relaxed in r²SCAN+U, with no atom moved and in its magnetic order, in B3LYP, which has 20% exact exchange at every range, with parameters fitted to molecules."], "in_general": "Bands and any moments are made self-consistent in the hybrid from the ground state's magnetic order, with atoms held and without spin–orbit coupling. The less a crystal screens, the more exact exchange it needs. In our tests against 125 nonmagnetic solids' measured gaps, HSE06 was mostly nearer where PBE0 gave under 5 eV, which averaged 0.5 too wide. PBE0 was nearer above. Beyond 6.5 eV both fell short. The DFT code gives the levels and the moments, and our own scripts find the band edges among them."}, "notes": ["The DFT code calculated the crystal as relaxed in r²SCAN+U, with no atom moved and in its magnetic order, in B3LYP, which has 20% exact exchange at every range, with parameters fitted to molecules."], "structure": {"cell": {"a": 5.486}, "sites": [["U", "4a", 0, 0, 0], ["O", "8c", 0.25, 0.25, 0.25]], "relaxed_in": "r²SCAN+U (U = 1 eV on uranium)", "starting_structure": "a measured one from the Crystallography Open Database"}, "values": {"band_gap_by_B3LYP_in_eV": 2.62}, "notes_on_the_results": {"notes": ["Band gap (B3LYP): 2.62 eV, direct. That is in the zone of the magnetic cell, which is twice as large as the crystal's primitive cell and folds its bands. r²SCAN+U's own gap is 1.21 eV, and its least direct gap is 1.26 eV.", "Moments in B3LYP: U 1.71 (1.70 before) μB, with a net moment of 0.00 μB per formula unit."]}, "run_times": {"this_calculation": ["B3LYP single point with band energies, 2 runs (6 atoms, 100 k-points, bands at 5 k-points, spin-polarised): 93 s to 6.2 min each on 16 vCPUs (AMD EPYC).", "PBEsol+U single point, 2 runs (6 atoms, 32 k-points, spin-polarised): 2 to 5 s each on 4 vCPUs (AMD EPYC).", "PBEsol+U search for the lowest filling of the orbitals (6 atoms, 32 k-points, spin-polarised, light settings): 10 s on 4 vCPUs (AMD EPYC).", "Together these used 2.1 vCPU-hours."]}}